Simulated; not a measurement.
{"formula": "SrAgF6", "space_group": "P-1", "property": "band gap", "method": {"name": "HSE06, without phonons or spin–orbit coupling", "program": "dft", "known_error": "We have no test on such magnets, and in our tests on 44 magnetic insulators of 3d metals HSE06 missed the measured gap by 0.7 eV on average."}, "notes": ["Whether the gap is direct is judged in the zone of the magnetic cell, which is twice as large as the crystal's primitive cell and folds its bands.", "The remaining notes are on the crystal's structure and ground state.", "r²SCAN can choose the wrong magnetic order, or give one to a crystal that really has none."], "caution": "The crystal's structure or ground state is in some doubt; see the notes after the results.", "structure": {"cell": {"a": 4.518, "b": 6.111, "c": 4.838, "alpha": 101.15, "beta": 82.37, "gamma": 127.31}, "sites": [["Ag", "1a", 0, 0, 0], ["Sr", "1g", 0, 0.5, 0.5], ["F", "2i", 0.1124, 0.7556, 0.0603], ["F", "2i", 0.2889, 1.0472, 0.6554], ["F", "2i", 0.4157, 0.3576, 0.2543]], "relaxed_in": "r²SCAN", "starting_structure": "a calculated one from the Alexandria database"}, "values": {"band_gap_eV": 2.06, "gap_type": "indirect", "least_direct_gap_eV": 2.17, "sizes_of_the_largest_moments_within_atomic_spheres_μB": {"Ag": 0.38, "F": 0.23}}, "ground_state": {"method": "r²SCAN", "program": "dft", "energy_above_hull_meV_per_atom": 0, "band_gap_eV": 0.64, "magnetic_order": "antiferromagnetic"}, "notes_on_the_results": {"notes": ["The remaining notes are on the crystal's structure and ground state.", "The crystal's relaxation moved far from the starting structure."]}, "run_times": {"this_property": ["HSE06 single point with band energies (16 atoms, 40 k-points, bands at 8 k-points, spin-polarised): 2.1 min on 16 vCPUs (Intel Xeon)."]}}